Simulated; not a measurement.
{"formula": "Zr3TiBi2", "space_group": "Immm", "property": "surface energy and work function", "of": {"face": "(0 1 1)", "termination": "half a plane of Ti, with Bi at 0.57 Å beneath it as cut"}, "method": {"name": "r²SCAN on a slab", "program": "dft", "known_error": "In our r²SCAN tests on four faces of Fe and Ni, work functions were 0.25 to 1.0 eV too low, and Fe's mean surface energy matched measurement; other magnets' are untested."}, "notes": ["The slab was started in the crystal's magnetic order, and no other was tried at the face.", "The surface stress is rough: in our test on one face of a metal, it went from 0.8 to 1.9 N/m with the mesh and the thickness.", "The moments are sizes, for each element's outermost atoms, however deep those lie. Each is within a sphere whose radius is about 0.4 of its atom's shortest bond, so a change in that bond at the face changes the value by that alone.", "The cut leaves half of one plane on each side, and a face that ends in a whole plane can have very different values.", "The cut breaks 18.2 Zr–Bi (3.01 to 3.07 Å), 12.1 Zr–Ti (2.95 to 3.49 Å) and 6.1 Ti–Bi (2.96 Å) bonds per nm², for the two new faces together.", "The slab is bare and stoichiometric. A learned potential (PET-OMat) chose its cut and starting positions, from which r²SCAN relaxed it, with its middle held. A reconstruction may have been missed, and no other thickness was tried.", "The values leave out spin–orbit coupling."], "caution": "The crystal's structure or ground state is in some doubt; see the notes after the results.", "structure": {"cell": {"a": 4.018, "b": 4.333, "c": 15.803}, "sites": [["Zr", "2a", 0, 0, 0], ["Zr", "4j", 0.5, 0, 0.1728], ["Ti", "2c", 0.5, 0.5, 0], ["Bi", "4j", 0.5, 0, 0.3627]], "relaxed_in": "r²SCAN", "starting_structure": "a calculated one from the Alexandria database", "slab": {"atoms": 36, "thickness_A": 12.5, "surface_cell": {"a": 8.04, "b": 8.43, "gamma": 76.5}}}, "values": {"surface_energy_J_per_m2": 1.46, "work_function_eV": 3.92, "tensile_surface_stress_averaged_over_directions_N_per_m": 1.0, "outer_atoms_move_out_from_slab_middle_A": {"Ti": -0.54}, "moment_within_spheres_of_topmost_atoms_μB": {"Ti": 1.22}, "their_moment_within_spheres_in_the_crystal_μB": {"Ti": 0.97}}, "ground_state": {"method": "r²SCAN", "program": "dft", "energy_above_hull_meV_per_atom": 0, "magnetic_order": "antiferromagnetic"}, "notes_on_the_results": {"notes": ["Another cut of this face gives 1.47 J/m², as the mean of its two sides.", "Another cut of this face gives 1.41 J/m², as the mean of its two sides.", "The remaining notes are on the crystal's structure and ground state.", "Only some starts reach its moments, and DFT often gives such a metal moments that the real one lacks, so this one's may not be real.", "In its magnetic order, a distortion strains the crystal by up to 0.2% and shifts atoms by up to 0.02 Å, which is averaged out in the structure that is given."]}, "run_times": {"this_property": ["The learned potential PET-OMat, first guess at the structure, which DFT may not use (12 atoms): 10 s on 4 vCPUs (AMD EPYC).", "The learned potential PET-OMat, screening and relaxations of candidate slabs, 3 runs (at most 96 atoms): from 89 s (1 face) to 3.5 min (12 faces) on 16 vCPUs (AMD EPYC), summing to 6.5 min.", "r²SCAN relaxation in a fixed cell, 8 runs (spin-polarised, cell with vacuum): from 42 s (24 atoms, 45 k-points, 5 steps) to 24 min (48 atoms, 25 k-points, 8 steps) on 16 vCPUs, summing to 1.9 h.", "r²SCAN single point, 12 runs (spin-polarised): from 65 s (12 atoms, 819 k-points) to 16 min (48 atoms, 49 k-points, cell with vacuum) on 16 vCPUs, summing to 84 min.", "Together these used 54 vCPU-hours.", "These runs were for 8 cuts of its faces together."]}}